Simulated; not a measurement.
{"formula": "MgP6N12H4", "space_group": "Cmce", "property": "infrared spectrum", "method": {"name": "r²SCAN, from the harmonic vibrations at Γ and the Born charges", "program": "dft", "known_error": "In our tests of r²SCAN on 200 measured infrared and Raman lines of 41 crystals, half of the frequencies were within 1.6% and nine in ten within 7%, soft ones worst, but no intensity was compared with a measurement."}, "notes": ["By symmetry, the optical modes are 18Ag + 15B1g + 15B2g + 18B3g, seen in Raman spectra alone; 19B1u + 19B2u + 15B3u, seen in infrared spectra alone; and 16Au, seen in neither.", "Only a few kinds of bond are examined in naming a mode's motion, so it may also stretch others.", "The lines are at their harmonic, transverse frequencies. Stability away from Γ wasn't calculated. Intensities are areas, averaged over directions and for a mole of the formula as it's written. A relative one has the largest as 100, and is null where symmetry forbids the line. Brackets give the direction of the field that is absorbed. Only the main shares of the kinetic energy are given.", "Harmonic stretches of bonds to H lie several per cent above the real ones.", "The remaining notes are on the crystal's structure and ground state.", "The gap in r²SCAN is typically 20 to 30% too narrow, by our tests."], "caution": "Some of these results are doubtful; see the notes after them.", "values": {"infrared_active_lines": 53, "strongest_line_cm-1": 1061, "its_intensity_km_per_mol": 3398, "total_intensity_km_per_mol": 27163, "highest_polar_longitudinal_frequency_cm-1": 3394, "lines": [{"frequency_cm-1": 64, "symmetry": "B1g", "relative_intensity": null, "raman_active": true, "kinetic_energy": "P 51%, N 48%"}, {"frequency_cm-1": 67, "symmetry": "Ag", "relative_intensity": null, "raman_active": true, "kinetic_energy": "P 51%, N 47%"}, {"frequency_cm-1": 87, "symmetry": "B1u (∥ c)", "relative_intensity": 0, "raman_active": false, "kinetic_energy": "P 47%, N 41%"}, {"frequency_cm-1": 87, "symmetry": "Au", "relative_intensity": null, "raman_active": false, "kinetic_energy": "P 48%, N 40%"}, {"frequency_cm-1": 119, "symmetry": "B2u (∥ b)", "relative_intensity": 0, "raman_active": false, "kinetic_energy": "N 45%, P 44%"}, {"frequency_cm-1": 121, "symmetry": "B2g", "relative_intensity": null, "raman_active": true, "kinetic_energy": "P 54%, N 45%"}, {"frequency_cm-1": 127, "symmetry": "B3g", "relative_intensity": null, "raman_active": true, "kinetic_energy": "P 55%, N 44%"}, {"frequency_cm-1": 135, "symmetry": "B3g", "relative_intensity": null, "raman_active": true, "kinetic_energy": "P 54%, N 46%"}, {"frequency_cm-1": 161, "symmetry": "B2u (∥ b)", "relative_intensity": 0, "raman_active": false, "kinetic_energy": "N 48%, P 40%"}, {"frequency_cm-1": 170, "symmetry": "Ag", "relative_intensity": null, "raman_active": true, "kinetic_energy": "P 53%, N 45%"}, {"frequency_cm-1": 186, "symmetry": "B3u (∥ a)", "relative_intensity": 2, "raman_active": false, "kinetic_energy": "N 46%, P 35%, Mg 16%"}, {"frequency_cm-1": 201, "symmetry": "B1g", "relative_intensity": null, "raman_active": true, "kinetic_energy": "N 53%, P 45%"}, {"frequency_cm-1": 212, "symmetry": "Ag", "relative_intensity": null, "raman_active": true, "kinetic_energy": "N 52%, P 45%"}, {"frequency_cm-1": 213, "symmetry": "Au", "relative_intensity": null, "raman_active": false, "kinetic_energy": "N 98%"}, {"frequency_cm-1": 217, "symmetry": "B2g", "relative_intensity": null, "raman_active": true, "kinetic_energy": "N 98%"}, {"frequency_cm-1": 237, "symmetry": "Au", "relative_intensity": null, "raman_active": false, "kinetic_energy": "Mg 83%"}, {"frequency_cm-1": 243, "symmetry": "B3u (∥ a)", "relative_intensity": 4, "raman_active": false, "kinetic_energy": "Mg 76%"}, {"frequency_cm-1": 252, "symmetry": "B1u (∥ c)", "relative_intensity": 2, "raman_active": false, "kinetic_energy": "Mg 86%"}, {"frequency_cm-1": 255, "symmetry": "B2u (∥ b)", "relative_intensity": 8, "raman_active": false, "kinetic_energy": "Mg 84%"}, {"frequency_cm-1": 266, "symmetry": "Au", "relative_intensity": null, "raman_active": false, "kinetic_energy": "N 66%, P 25%"}, {"frequency_cm-1": 275, "symmetry": "B2g", "relative_intensity": null, "raman_active": true, "kinetic_energy": "N 63%, P 31%"}, {"frequency_cm-1": 278, "symmetry": "B3u (∥ a)", "relative_intensity": 2, "raman_active": false, "kinetic_energy": "N 92%"}, {"frequency_cm-1": 278, "symmetry": "B1u (∥ c)", "relative_intensity": 6, "raman_active": false, "kinetic_energy": "N 40%, Mg 39%"}, {"frequency_cm-1": 290, "symmetry": "B1g", "relative_intensity": null, "raman_active": true, "kinetic_energy": "N 90%", "motion": "shifts NH groups"}, {"frequency_cm-1": 293, "symmetry": "B1u (∥ c)", "relative_intensity": 8, "raman_active": false, "kinetic_energy": "N 52%, Mg 40%"}, {"frequency_cm-1": 307, "symmetry": "B3g", "relative_intensity": null, "raman_active": true, "kinetic_energy": "N 79%", "motion": "shifts NH groups"}, {"frequency_cm-1": 323, "symmetry": "B2u (∥ b)", "relative_intensity": 2, "raman_active": false, "kinetic_energy": "Mg 55%, N 40%"}, {"frequency_cm-1": 355, "symmetry": "Ag", "relative_intensity": null, "raman_active": true, "kinetic_energy": "N 87%"}, {"frequency_cm-1": 361, "symmetry": "B3g", "relative_intensity": null, "raman_active": true, "kinetic_energy": "N 63%, P 30%"}, {"frequency_cm-1": 362, "symmetry": "B1u (∥ c)", "relative_intensity": 4, "raman_active": false, "kinetic_energy": "N 60%, P 24%"}, {"frequency_cm-1": 362, "symmetry": "B2u (∥ b)", "relative_intensity": 2, "raman_active": false, "kinetic_energy": "N 53%, Mg 33%"}, {"frequency_cm-1": 371, "symmetry": "B1g", "relative_intensity": null, "raman_active": true, "kinetic_energy": "N 73%, P 24%", "motion": "shifts NH groups"}, {"frequency_cm-1": 375, "symmetry": "B3u (∥ a)", "relative_intensity": 4, "raman_active": false, "kinetic_energy": "N 76%, P 21%", "motion": "shifts NH groups"}, {"frequency_cm-1": 378, "symmetry": "B2g", "relative_intensity": null, "raman_active": true, "kinetic_energy": "N 49%, P 46%"}, {"frequency_cm-1": 380, "symmetry": "Au", "relative_intensity": null, "raman_active": false, "kinetic_energy": "N 54%, P 40%"}, {"frequency_cm-1": 383, "symmetry": "B2u (∥ b)", "relative_intensity": 12, "raman_active": false, "kinetic_energy": "N 59%, H 20%, P 18%"}, {"frequency_cm-1": 397, "symmetry": "B2g", "relative_intensity": null, "raman_active": true, "kinetic_energy": "P 49%, N 48%"}, {"frequency_cm-1": 402, "symmetry": "Ag", "relative_intensity": null, "raman_active": true, "kinetic_energy": "N 53%, H 31%, P 16%"}, {"frequency_cm-1": 407, "symmetry": "Au", "relative_intensity": null, "raman_active": false, "kinetic_energy": "P 51%, N 47%"}, {"frequency_cm-1": 409, "symmetry": "B1u (∥ c)", "relative_intensity": 5, "raman_active": false, "kinetic_energy": "N 53%, H 31%"}, {"frequency_cm-1": 422, "symmetry": "B3g", "relative_intensity": null, "raman_active": true, "kinetic_energy": "H 51%, N 36%", "motion": "turns NH groups"}, {"frequency_cm-1": 426, "symmetry": "B1g", "relative_intensity": null, "raman_active": true, "kinetic_energy": "P 60%, N 39%"}, {"frequency_cm-1": 432, "symmetry": "B3u (∥ a)", "relative_intensity": 4, "raman_active": false, "kinetic_energy": "N 52%, P 46%"}, {"frequency_cm-1": 449, "symmetry": "B3u (∥ a)", "relative_intensity": 5, "raman_active": false, "kinetic_energy": "N 65%, P 28%"}, {"frequency_cm-1": 450, "symmetry": "B1u (∥ c)", "relative_intensity": 1, "raman_active": false, "kinetic_energy": "N 47%, H 46%"}, {"frequency_cm-1": 450, "symmetry": "Au", "relative_intensity": null, "raman_active": false, "kinetic_energy": "N 77%, P 17%"}, {"frequency_cm-1": 456, "symmetry": "B2u (∥ b)", "relative_intensity": 25, "raman_active": false, "kinetic_energy": "H 69%, N 24%", "motion": "turns NH groups"}, {"frequency_cm-1": 459, "symmetry": "Ag", "relative_intensity": null, "raman_active": true, "kinetic_energy": "H 57%, N 32%", "motion": "turns NH groups"}, {"frequency_cm-1": 462, "symmetry": "B3g", "relative_intensity": null, "raman_active": true, "kinetic_energy": "N 67%, H 26%"}, {"frequency_cm-1": 465, "symmetry": "B1g", "relative_intensity": null, "raman_active": true, "kinetic_energy": "N 84%"}, {"frequency_cm-1": 468, "symmetry": "B2g", "relative_intensity": null, "raman_active": true, "kinetic_energy": "N 85%"}, {"frequency_cm-1": 472, "symmetry": "B2u (∥ b)", "relative_intensity": 4, "raman_active": false, "kinetic_energy": "N 90%"}, {"frequency_cm-1": 481, "symmetry": "B1u (∥ c)", "relative_intensity": 4, "raman_active": false, "kinetic_energy": "N 75%, P 16%"}, {"frequency_cm-1": 484, "symmetry": "Ag", "relative_intensity": null, "raman_active": true, "kinetic_energy": "N 87%"}, {"frequency_cm-1": 503, "symmetry": "B3g", "relative_intensity": null, "raman_active": true, "kinetic_energy": "N 86%"}, {"frequency_cm-1": 513, "symmetry": "B2u (∥ b)", "relative_intensity": 11, "raman_active": false, "kinetic_energy": "N 64%, P 32%"}, {"frequency_cm-1": 518, "symmetry": "Ag", "relative_intensity": null, "raman_active": true, "kinetic_energy": "N 70%, P 26%"}, {"frequency_cm-1": 562, "symmetry": "B1u (∥ c)", "relative_intensity": 2, "raman_active": false, "kinetic_energy": "N 51%, P 48%"}, {"frequency_cm-1": 569, "symmetry": "B3g", "relative_intensity": null, "raman_active": true, "kinetic_energy": "N 54%, P 45%"}, {"frequency_cm-1": 572, "symmetry": "B2u (∥ b)", "relative_intensity": 8, "raman_active": false, "kinetic_energy": "N 51%, P 47%"}, {"frequency_cm-1": 578, "symmetry": "Ag", "relative_intensity": null, "raman_active": true, "kinetic_energy": "N 54%, P 43%"}, {"frequency_cm-1": 589, "symmetry": "B3u (∥ a)", "relative_intensity": 14, "raman_active": false, "kinetic_energy": "P 55%, N 34%"}, {"frequency_cm-1": 591, "symmetry": "B1g", "relative_intensity": null, "raman_active": true, "kinetic_energy": "P 53%, N 37%"}, {"frequency_cm-1": 592, "symmetry": "Au", "relative_intensity": null, "raman_active": false, "kinetic_energy": "P 56%, N 37%"}, {"frequency_cm-1": 595, "symmetry": "B2g", "relative_intensity": null, "raman_active": true, "kinetic_energy": "P 54%, N 40%"}, {"frequency_cm-1": 605, "symmetry": "B1u (∥ c)", "relative_intensity": 13, "raman_active": false, "kinetic_energy": "N 51%, P 48%"}, {"frequency_cm-1": 620, "symmetry": "B3g", "relative_intensity": null, "raman_active": true, "kinetic_energy": "P 53%, N 45%"}, {"frequency_cm-1": 673, "symmetry": "B2u (∥ b)", "relative_intensity": 18, "raman_active": false, "kinetic_energy": "P 51%, N 48%"}, {"frequency_cm-1": 673, "symmetry": "Ag", "relative_intensity": null, "raman_active": true, "kinetic_energy": "P 51%, N 49%"}, {"frequency_cm-1": 690, "symmetry": "B1g", "relative_intensity": null, "raman_active": true, "kinetic_energy": "H 69%, N 21%", "motion": "turns NH groups"}, {"frequency_cm-1": 691, "symmetry": "B3u (∥ a)", "relative_intensity": 2, "raman_active": false, "kinetic_energy": "H 70%, N 21%", "motion": "turns NH groups"}, {"frequency_cm-1": 707, "symmetry": "B2g", "relative_intensity": null, "raman_active": true, "kinetic_energy": "H 62%, N 24%", "motion": "turns NH groups"}, {"frequency_cm-1": 707, "symmetry": "Au", "relative_intensity": null, "raman_active": false, "kinetic_energy": "H 63%, N 23%", "motion": "turns NH groups"}, {"frequency_cm-1": 723, "symmetry": "B1u (∥ c)", "relative_intensity": 16, "raman_active": false, "kinetic_energy": "N 79%, P 18%"}, {"frequency_cm-1": 735, "symmetry": "B3g", "relative_intensity": null, "raman_active": true, "kinetic_energy": "N 88%"}, {"frequency_cm-1": 743, "symmetry": "Ag", "relative_intensity": null, "raman_active": true, "kinetic_energy": "N 89%", "motion": "shifts NH groups"}, {"frequency_cm-1": 743, "symmetry": "B2u (∥ b)", "relative_intensity": 3, "raman_active": false, "kinetic_energy": "N 88%", "motion": "shifts NH groups"}, {"frequency_cm-1": 778, "symmetry": "B1g", "relative_intensity": null, "raman_active": true, "kinetic_energy": "N 54%, P 34%", "motion": "stretches P–N"}, {"frequency_cm-1": 778, "symmetry": "B2g", "relative_intensity": null, "raman_active": true, "kinetic_energy": "N 47%, P 31%, H 23%"}, {"frequency_cm-1": 779, "symmetry": "B3u (∥ a)", "relative_intensity": 2, "raman_active": false, "kinetic_energy": "N 53%, P 35%", "motion": "stretches P–N"}, {"frequency_cm-1": 780, "symmetry": "Au", "relative_intensity": null, "raman_active": false, "kinetic_energy": "N 46%, P 32%, H 22%", "motion": "stretches P–N"}, {"frequency_cm-1": 805, "symmetry": "B1u (∥ c)", "relative_intensity": 48, "raman_active": false, "kinetic_energy": "N 55%, P 42%", "motion": "stretches P–N"}, {"frequency_cm-1": 833, "symmetry": "B3g", "relative_intensity": null, "raman_active": true, "kinetic_energy": "P 55%, N 44%", "motion": "stretches P–N"}, {"frequency_cm-1": 833, "symmetry": "B1u (∥ c)", "relative_intensity": 0, "raman_active": false, "kinetic_energy": "P 55%, N 44%", "motion": "stretches P–N"}, {"frequency_cm-1": 850, "symmetry": "B3g", "relative_intensity": null, "raman_active": true, "kinetic_energy": "N 58%, P 41%", "motion": "stretches P–N"}, {"frequency_cm-1": 853, "symmetry": "B1g", "relative_intensity": null, "raman_active": true, "kinetic_energy": "P 58%, N 42%", "motion": "stretches P–N"}, {"frequency_cm-1": 854, "symmetry": "B2g", "relative_intensity": null, "raman_active": true, "kinetic_energy": "P 58%, N 41%", "motion": "stretches P–N"}, {"frequency_cm-1": 854, "symmetry": "B3u (∥ a)", "relative_intensity": 28, "raman_active": false, "kinetic_energy": "P 56%, N 43%", "motion": "stretches P–N"}, {"frequency_cm-1": 854, "symmetry": "Au", "relative_intensity": null, "raman_active": false, "kinetic_energy": "P 56%, N 43%", "motion": "stretches P–N"}, {"frequency_cm-1": 858, "symmetry": "B2u (∥ b)", "relative_intensity": 17, "raman_active": false, "kinetic_energy": "P 55%, N 44%", "motion": "stretches P–N"}, {"frequency_cm-1": 860, "symmetry": "Ag", "relative_intensity": null, "raman_active": true, "kinetic_energy": "P 54%, N 45%", "motion": "stretches P–N"}, {"frequency_cm-1": 878, "symmetry": "B1u (∥ c)", "relative_intensity": 5, "raman_active": false, "kinetic_energy": "P 60%, N 39%", "motion": "stretches P–N"}, {"frequency_cm-1": 887, "symmetry": "B3g", "relative_intensity": null, "raman_active": true, "kinetic_energy": "P 53%, N 43%", "motion": "stretches P–N"}, {"frequency_cm-1": 887, "symmetry": "B2u (∥ b)", "relative_intensity": 19, "raman_active": false, "kinetic_energy": "N 49%, P 47%", "motion": "stretches P–N"}, {"frequency_cm-1": 889, "symmetry": "Ag", "relative_intensity": null, "raman_active": true, "kinetic_energy": "P 51%, N 46%", "motion": "stretches P–N"}, {"frequency_cm-1": 912, "symmetry": "B1g", "relative_intensity": null, "raman_active": true, "kinetic_energy": "N 63%, P 25%", "motion": "shifts NH groups"}, {"frequency_cm-1": 913, "symmetry": "B3u (∥ a)", "relative_intensity": 38, "raman_active": false, "kinetic_energy": "N 63%, P 25%", "motion": "shifts NH groups"}, {"frequency_cm-1": 915, "symmetry": "B2g", "relative_intensity": null, "raman_active": true, "kinetic_energy": "N 64%, P 25%", "motion": "shifts NH groups"}, {"frequency_cm-1": 916, "symmetry": "Au", "relative_intensity": null, "raman_active": false, "kinetic_energy": "N 64%, P 25%", "motion": "shifts NH groups"}, {"frequency_cm-1": 943, "symmetry": "B1u (∥ c)", "relative_intensity": 43, "raman_active": false, "kinetic_energy": "N 68%, H 19%", "motion": "shifts NH groups"}, {"frequency_cm-1": 1018, "symmetry": "B3g", "relative_intensity": null, "raman_active": true, "kinetic_energy": "N 53%, P 26%, H 22%", "motion": "shifts NH groups"}, {"frequency_cm-1": 1031, "symmetry": "Ag", "relative_intensity": null, "raman_active": true, "kinetic_energy": "N 53%, P 27%, H 20%", "motion": "shifts NH groups"}, {"frequency_cm-1": 1031, "symmetry": "B2u (∥ b)", "relative_intensity": 7, "raman_active": false, "kinetic_energy": "N 53%, P 27%, H 20%", "motion": "shifts NH groups"}, {"frequency_cm-1": 1057, "symmetry": "Ag", "relative_intensity": null, "raman_active": true, "kinetic_energy": "N 80%, P 19%", "motion": "stretches P–N"}, {"frequency_cm-1": 1057, "symmetry": "B3g", "relative_intensity": null, "raman_active": true, "kinetic_energy": "N 81%, P 19%", "motion": "stretches P–N"}, {"frequency_cm-1": 1060, "symmetry": "B1u (∥ c)", "relative_intensity": 0, "raman_active": false, "kinetic_energy": "N 81%, P 19%", "motion": "stretches P–N"}, {"frequency_cm-1": 1061, "symmetry": "B2u (∥ b)", "relative_intensity": 100, "raman_active": false, "kinetic_energy": "N 81%, P 19%", "motion": "stretches P–N"}, {"frequency_cm-1": 1076, "symmetry": "B1g", "relative_intensity": null, "raman_active": true, "kinetic_energy": "N 79%, P 21%", "motion": "stretches P–N"}, {"frequency_cm-1": 1076, "symmetry": "B2g", "relative_intensity": null, "raman_active": true, "kinetic_energy": "N 79%, P 21%", "motion": "stretches P–N"}, {"frequency_cm-1": 1077, "symmetry": "B3u (∥ a)", "relative_intensity": 100, "raman_active": false, "kinetic_energy": "N 79%, P 20%", "motion": "stretches P–N"}, {"frequency_cm-1": 1077, "symmetry": "Au", "relative_intensity": null, "raman_active": false, "kinetic_energy": "N 79%, P 20%", "motion": "stretches P–N"}, {"frequency_cm-1": 1110, "symmetry": "B1g", "relative_intensity": null, "raman_active": true, "kinetic_energy": "N 94%", "motion": "stretches P–N"}, {"frequency_cm-1": 1110, "symmetry": "B2g", "relative_intensity": null, "raman_active": true, "kinetic_energy": "N 94%", "motion": "stretches P–N"}, {"frequency_cm-1": 1117, "symmetry": "B3u (∥ a)", "relative_intensity": 7, "raman_active": false, "kinetic_energy": "N 95%", "motion": "stretches P–N"}, {"frequency_cm-1": 1117, "symmetry": "Au", "relative_intensity": null, "raman_active": false, "kinetic_energy": "N 95%", "motion": "stretches P–N"}, {"frequency_cm-1": 1138, "symmetry": "B2u (∥ b)", "relative_intensity": 60, "raman_active": false, "kinetic_energy": "N 81%, P 18%", "motion": "stretches P–N"}, {"frequency_cm-1": 1138, "symmetry": "Ag", "relative_intensity": null, "raman_active": true, "kinetic_energy": "N 81%, P 18%", "motion": "stretches P–N"}, {"frequency_cm-1": 1241, "symmetry": "B1u (∥ c)", "relative_intensity": 9, "raman_active": false, "kinetic_energy": "N 83%", "motion": "stretches P–N"}, {"frequency_cm-1": 1250, "symmetry": "B3g", "relative_intensity": null, "raman_active": true, "kinetic_energy": "N 76%", "motion": "stretches P–N"}, {"frequency_cm-1": 1304, "symmetry": "B3u (∥ a)", "relative_intensity": 11, "raman_active": false, "kinetic_energy": "H 83%, N 17%", "motion": "turns NH groups"}, {"frequency_cm-1": 1304, "symmetry": "B1g", "relative_intensity": null, "raman_active": true, "kinetic_energy": "H 83%, N 17%", "motion": "turns NH groups"}, {"frequency_cm-1": 1326, "symmetry": "Au", "relative_intensity": null, "raman_active": false, "kinetic_energy": "H 83%, N 16%", "motion": "turns NH groups"}, {"frequency_cm-1": 1326, "symmetry": "B2g", "relative_intensity": null, "raman_active": true, "kinetic_energy": "H 83%, N 16%", "motion": "turns NH groups"}, {"frequency_cm-1": 1361, "symmetry": "B1u (∥ c)", "relative_intensity": 28, "raman_active": false, "kinetic_energy": "H 74%, N 20%", "motion": "turns NH groups"}, {"frequency_cm-1": 1380, "symmetry": "B2u (∥ b)", "relative_intensity": 1, "raman_active": false, "kinetic_energy": "H 75%, N 21%", "motion": "turns NH groups"}, {"frequency_cm-1": 1380, "symmetry": "Ag", "relative_intensity": null, "raman_active": true, "kinetic_energy": "H 75%, N 21%", "motion": "turns NH groups"}, {"frequency_cm-1": 1393, "symmetry": "B3g", "relative_intensity": null, "raman_active": true, "kinetic_energy": "H 60%, N 30%", "motion": "turns NH groups"}, {"frequency_cm-1": 3372, "symmetry": "B1g", "relative_intensity": null, "raman_active": true, "kinetic_energy": "H 93%", "motion": "stretches N–H"}, {"frequency_cm-1": 3372, "symmetry": "B3u (∥ a)", "relative_intensity": 69, "raman_active": false, "kinetic_energy": "H 93%", "motion": "stretches N–H"}, {"frequency_cm-1": 3373, "symmetry": "B2g", "relative_intensity": null, "raman_active": true, "kinetic_energy": "H 93%", "motion": "stretches N–H"}, {"frequency_cm-1": 3373, "symmetry": "Au", "relative_intensity": null, "raman_active": false, "kinetic_energy": "H 93%", "motion": "stretches N–H"}, {"frequency_cm-1": 3382, "symmetry": "B2u (∥ b)", "relative_intensity": 2, "raman_active": false, "kinetic_energy": "H 93%", "motion": "stretches N–H"}, {"frequency_cm-1": 3382, "symmetry": "Ag", "relative_intensity": null, "raman_active": true, "kinetic_energy": "H 93%", "motion": "stretches N–H"}, {"frequency_cm-1": 3385, "symmetry": "B1u (∥ c)", "relative_intensity": 12, "raman_active": false, "kinetic_energy": "H 93%", "motion": "stretches N–H"}, {"frequency_cm-1": 3389, "symmetry": "B3g", "relative_intensity": null, "raman_active": true, "kinetic_energy": "H 93%", "motion": "stretches N–H"}]}, "structure": {"cell": {"a": 8.441, "b": 4.838, "c": 21.483}, "sites": [["Mg", "4a", 0, 0, 0], ["P", "8f", 0, 0.0965, 0.2889], ["P", "16g", 0.1646, 0.0041, 0.413], ["N", "8f", 0, 0.0772, 0.774], ["N", "8f", 0, 0.13, 0.4377], ["N", "16g", 0.1525, 0.0212, 0.3343], ["N", "16g", 0.1844, 0.1844, 0.0658], ["H", "16g", 0.2398, 0.0154, 0.1872]], "relaxed_in": "r²SCAN", "starting_structure": "a calculated one from the Materials Project"}, "ground_state": {"method": "r²SCAN", "program": "dft", "energy_above_hull_meV_per_atom": 0, "magnetic_order": "none"}, "notes_on_the_results": {"notes": ["The second strongest line, at 1077 cm⁻¹, is 100% as strong as the strongest, so a small error could make them change places.", "The Born charges, as means over directions and each element's atoms, are 2.51 for Mg, 3.77 for P, −2.25 for N and 0.47 for H. A line's dipole needn't follow from the mean Born charges, since their principal values run from −4.03 to −1.33 for N and from 0.15 to 0.79 for H."]}, "run_times": {"this_property": ["r²SCAN DFPT Γ-point phonons, permittivity and Born charges with their ground state (46 atoms, 24 k-points, further k-points of its own for the field's response): 2.6 min on 16 vCPUs (Intel Xeon)."]}}